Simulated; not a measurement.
{"subject": "a clean grain boundary", "material": "Nb (bcc)", "boundary": "Σ43 (761)[-111] symmetric tilt boundary", "method": "Plane-wave PAW DFT in our DFT code, at 0 K, without vibrations or spin–orbit coupling. The cell is a periodic bicrystal of 88 atoms, with two equivalent boundaries about 16 Å apart. r²SCAN relaxed its atoms (to 0.01 eV/Å, from a shaken start in place of the program's test for saddles) and its third vector, with the other two held at r²SCAN's bulk lattice. The boundary's energy is the bicrystal's excess over the perfect crystal, on the same k-points in the plane. The work of separation is the energy to part one boundary into two faces in the same repeat, so it has no plastic work and no larger reconstruction. The faces are as the cut leaves them, and may keep part of the boundary. r²SCAN relaxed the faces on a coarser mesh, and their energy is on the bicrystal's. The values in PBEsol and RPBE are single points on r²SCAN's structures, scaled evenly to each method's own bulk volume. The bicrystal's mesh has 68 k-points, a Gaussian smearing of 0.15 eV is extrapolated to none, and the smooth cutoff's middle is 450 eV in r²SCAN, 450 eV in PBEsol and 450 eV in RPBE. The search for lower electronic states was on for these energies.", "search": "Potentials only proposed the structures. 3,938 trials, many with annealing, varied the grains' slide and the boundary's number of atoms, in repeats of up to 2 coincidence cells. Most ran on the learned potential NEP89, and the learned potential PET-MAD ranked the best. The first two searches, which were independent, ended on the same energy. r²SCAN relaxed 5 candidates, and this is the lowest that ended soundly, or the simplest within 0.003 J/m² plus 0.7% of it. The cut is the weakest that the potential found among 74 flat and wavy ones.", "lab_check": "This sort missed its lab check, of clean boundaries in metals. The median of three of our higher-energy boundaries stood for a polycrystal. The energies were measured hot, and ours are at 0 K. Works of separation are unchecked.", "our_tests": "These are of samples from all our crystals. Of 62 boundaries searched again, about three times as long and from other seeds, 4 fell by 3 to 5% in energy and no other by over 1%. In 30, grains 1.7 times as thick changed the energy by 1.3% on average (at most 6.5%), and the excess volume by 0.03 Å (10% of its mean). Relaxing 13 again, with no symmetry and the program's own tolerances and test for saddles, left 12 within 0.5%, while one grain of the other transformed. On six, VASP's r²SCAN was within 3% of our DFT code's in the work of separation, and in the energy within 4%, or 0.003 J/m² for a twin of 0.02.", "geometry": {"relation": "The upper grain is the lower one turned by 180° about the boundary's normal.", "disorientation_deg": 15.2, "lower_grain's_directions": {"x": "[-111]", "y": "[5 -8 13]"}, "r²SCAN_lattice_constants_A": [3.303, 3.303, 3.303], "in_series": ["symmetric tilt about [-111], at 15.2° (the tilt angle, which is 0° on (110))"]}, "boundary_energy_J_m2": {"r²SCAN": 0.729, "PBEsol": 0.808, "RPBE": 0.722}, "work_of_separation_J_m2": {"r²SCAN": 3.92, "PBEsol": 4.07, "RPBE": 3.36}, "agreement": "The methods agree on the sign of the boundary's energy, and span 12% of r²SCAN's value. The methods agree on the sign of the work of separation, and span 18% of r²SCAN's value.", "r²SCAN_plain_faces": {"about": "r²SCAN relaxed the perfect crystal's slab, 14 Å thick or more and in its smallest repeat, at the flat cut on this plane that the potential found weakest. Where the grains' planes differ, it's the mean of their two slabs. The work to those faces is the work of that cleaving less the boundary's energy.", "work_of_cleaving_the_perfect_crystal_J_m2": 4.65, "work_of_separation_to_those_faces_J_m2": 3.92}, "r²SCAN_form": {"about": "A bond joins atoms within 3.99 Å. An atom is disturbed if its nearest shells, of twelve or more atoms, lie, as a root mean square, over a tenth of the shortest bond from their places in either grain. A hole's radius is the distance from its middle to the nearest nucleus. Counts are for one boundary.", "excess_volume_A3_per_A2": 0.07, "repeat_in_coincidence_cells": 1, "repeat's_area_A2": 50.6, "the_boundary's_plane_is": "a glide plane", "disturbed_atoms_per_nm2": 27.7, "net_bonds_missing_per_nm2": 0.0, "bonds_cut_in_separation_per_nm2": 55.3, "shortest_distances_A": {"bicrystal": {"Nb–Nb": 2.58}, "bulk": {"Nb–Nb": 2.86}}, "roomiest_hole's_radius_A": {"bicrystal": 2.02, "bulk": 1.85}}, "r²SCAN_sites": {"about": "The 12 most disturbed of the boundary's unlike sites, and then the bulk's.", "columns": ["element", "height_over_the_boundary_A", "in_each_repeat", "bonds", "shortest_bond_A", "mean_bond_A", "voronoi_volume_A3", "bader_charge_e"], "rows": [["Nb", 1.68, 2, 13, 2.59, 3.0, 17.3, -0.13], ["Nb", 0.4, 2, 13, 2.58, 3.0, 17.4, -0.12], ["Nb", 0.59, 2, 15, 2.82, 3.18, 19.6, 0.08], ["Nb", 1.99, 2, 15, 2.8, 3.17, 19.6, 0.08], ["Nb", 1.85, 2, 14, 2.77, 3.04, 17.7, 0.0], ["Nb", 1.85, 2, 14, 2.77, 3.07, 18.2, 0.0], ["Nb", 3.61, 2, 14, 2.61, 3.07, 17.8, -0.02], ["Nb", 2.69, 2, 14, 2.58, 3.06, 17.9, -0.01], ["Nb", 0.53, 2, 14, 2.71, 3.05, 18.0, 0.01], ["Nb", 2.96, 2, 14, 2.71, 3.08, 18.5, 0.02], ["Nb", 4.2, 2, 14, 2.78, 3.05, 18.0, 0.02], ["Nb", 4.3, 2, 14, 2.75, 3.06, 18.2, 0.01], ["Nb", "bulk", null, 14, 2.86, 3.05, 18.0, 0.0]]}, "r²SCAN_other_forms": [{"repeat_in_coincidence_cells": 1, "boundary_energy_J_m2": 0.746, "excess_volume_A3_per_A2": 0.06}, {"repeat_in_coincidence_cells": 1, "boundary_energy_J_m2": 0.766, "excess_volume_A3_per_A2": 0.07}], "r²SCAN_structure": {"about": "The relaxed bicrystal, in Cartesian Å. One boundary lies at z = 15.75, and the other at about 0.", "cell": [[2.861, 0.0, 0.0], [0.954, 17.687, 0.0], [0.0, 0.0, 31.495]], "atoms": ["Nb 2.97 9.08 0.40", "Nb 1.92 11.80 0.53", "Nb 0.94 14.44 0.59", "Nb 2.46 16.74 1.68", "Nb 0.58 1.75 1.85", "Nb 2.53 4.37 1.85", "Nb 1.70 7.05 1.99", "Nb 0.88 9.97 2.69", "Nb 2.72 12.68 2.96", "Nb 1.62 15.21 3.61", "Nb 2.55 0.22 4.09", "Nb 1.58 2.93 4.20", "Nb 0.71 5.56 4.30", "Nb 2.70 8.14 4.63", "Nb 1.75 10.87 5.08", "Nb 3.57 13.57 5.58", "Nb 2.57 16.28 6.15", "Nb 0.62 1.30 6.46", "Nb 2.59 3.95 6.64", "Nb 1.73 6.55 6.83", "Nb 0.80 9.18 7.14", "Nb 2.65 11.90 7.59", "Nb 1.64 14.63 8.16", "Nb 3.50 17.35 8.61", "Nb 1.61 2.29 8.92", "Nb 0.74 4.90 9.11", "Nb 2.71 7.55 9.29", "Nb 1.72 10.25 9.60", "Nb 0.72 12.96 10.17", "Nb 2.55 15.66 10.67", "Nb 0.63 0.70 11.12", "Nb 2.63 3.28 11.44", "Nb 1.76 5.92 11.55", "Nb 0.79 8.62 11.66", "Nb 2.67 11.32 12.13", "Nb 1.57 13.85 12.79", "Nb 3.41 16.56 13.06", "Nb 1.63 1.80 13.76", "Nb 0.81 4.47 13.90", "Nb 2.75 7.09 13.90", "Nb 1.83 9.79 14.07", "Nb 3.35 12.09 15.15", "Nb 2.38 14.73 15.22", "Nb 1.32 17.45 15.35", "Nb 0.84 8.60 16.15", "Nb 1.90 5.89 16.28", "Nb 2.88 3.25 16.34", "Nb 1.35 0.95 17.43", "Nb 3.23 15.93 17.59", "Nb 1.29 13.32 17.60", "Nb 2.11 10.64 17.73", "Nb 2.93 7.72 18.44", "Nb 1.09 5.01 18.71", "Nb 2.20 2.47 19.36", "Nb 1.26 17.47 19.84", "Nb 2.23 14.76 19.95", "Nb 3.11 12.13 20.05", "Nb 1.11 9.54 20.38", "Nb 2.07 6.81 20.82", "Nb 0.24 4.12 21.33", "Nb 1.24 1.41 21.90", "Nb 3.19 16.39 22.20", "Nb 1.22 13.74 22.39", "Nb 2.09 11.13 22.58", "Nb 3.02 8.50 22.89", "Nb 1.16 5.78 23.33", "Nb 2.17 3.06 23.91", "Nb 0.32 0.34 24.36", "Nb 2.21 15.40 24.67", "Nb 3.07 12.79 24.86", "Nb 1.10 10.14 25.04", "Nb 2.10 7.43 25.34", "Nb 3.10 4.73 25.91", "Nb 1.27 2.03 26.42", "Nb 3.18 16.99 26.86", "Nb 1.19 14.40 27.19", "Nb 2.06 11.77 27.30", "Nb 3.03 9.06 27.40", "Nb 1.14 6.37 27.88", "Nb 2.25 3.84 28.54", "Nb 0.41 1.13 28.81", "Nb 2.18 15.89 29.51", "Nb 3.01 13.21 29.65", "Nb 1.06 10.60 29.65", "Nb 1.99 7.90 29.82", "Nb 0.46 5.59 30.90", "Nb 1.44 2.95 30.97", "Nb 2.50 0.24 31.10"]}, "run_times": ["search for the boundary's low forms, on the learned potential NEP89 (in LAMMPS) and the learned potential PET-MAD, 2 runs: 926 to 954 s each on 16 vCPUs (AMD EPYC).", "r²SCAN relaxation of the bulk, in our DFT code (1 atoms): 16 s on 16 vCPUs (AMD EPYC).", "r²SCAN relaxation of one form of the boundary, with single points of it and of the perfect crystal, in our DFT code, 5 runs (80 to 88 atoms): 396 to 1,061 s each on 16 vCPUs (AMD EPYC, Intel Xeon).", "r²SCAN single points of the bicrystal and the perfect crystal, in our DFT code (88 atoms): 1,279 s on 16 vCPUs (AMD EPYC).", "search for the weakest cut, on the learned potential PET-MAD (88 atoms): 42 s on 16 vCPUs (Intel Xeon).", "r²SCAN relaxation and single point of the cleaved cell, in our DFT code, 2 runs (40 to 88 atoms): 37 to 102 s each on one H100.", "PBEsol relaxation of the bulk, in our DFT code (1 atoms): 12 s on 16 vCPUs (AMD EPYC).", "PBEsol single points of the bicrystal and the perfect crystal, in our DFT code (88 atoms): 33 s on one H100.", "PBEsol single point of the cleaved cell, in our DFT code (88 atoms): 39 s on one H100.", "RPBE relaxation of the bulk, in our DFT code (1 atoms): 12 s on 16 vCPUs (AMD EPYC).", "RPBE single points of the bicrystal and the perfect crystal, in our DFT code (88 atoms): 34 s on one H100.", "RPBE single point of the cleaved cell, in our DFT code (88 atoms): 48 s on one H100.", "r²SCAN single points of the bicrystal and the perfect crystal, in our DFT code, 2 runs (80 to 84 atoms): 39 to 49 s each on one H100.", "search for the perfect crystal's weakest flat cut, on the learned potential PET-MAD (40 atoms): 41 s on 8 vCPUs (AMD EPYC)."]}